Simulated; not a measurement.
{"formula": "VNi5Al4", "space_group": "P4/mmm", "property": "Bader charges", "method": {"name": "r²SCAN, with Bader's analysis of the density", "program": "our DFT code", "known_error": "In our tests on over 100 crystals, our DFT code's and VASP's mean charges of an element differed by 0.01 e in the median, and by about 0.3 e at most, in perchlorates, where our DFT code's match a calculation with all the electrons."}, "notes": ["Sites are numbered by element in the order of the structure's list, and are given only where an element's atoms differ by 0.05 e or more.", "A Bader charge is not an oxidation state: in a salt it's usually smaller, and in an alloy it also counts how the atoms share the space.", "Our own script averages the atoms' charges, and gives any maximum of the density on a bond between two like atoms of a non-metal or metalloid to those atoms.", "Electrons between the atoms, as in an electride, count as an atom's unless the density has a maximum there.", "The remaining notes are on the crystal's structure and ground state.", "r²SCAN can give a metal moments that are too large, or that the real one lacks, and can choose the wrong order."], "caution": "The crystal's structure or ground state is in some doubt; see the notes after the results.", "values": {"mean_charges_e": {"V": 1.0, "Ni": -1.7, "Al": 1.88}, "charges_of_unlike_sites_e": {"Ni1": -1.9, "Ni2": -1.41, "Ni3": -1.9, "Al1": 1.84, "Al2": 1.91}, "mean_basin_volumes_Å3": {"V": 10.4, "Ni": 17.0, "Al": 5.7}}, "structure": {"cell": {"a": 2.833, "c": 14.754}, "sites": [["V", "1a", 0, 0, 0], ["Ni", "1d", 0.5, 0.5, 0.5], ["Ni", "2h", 0.5, 0.5, 0.106], ["Ni", "2h", 0.5, 0.5, 0.3043], ["Al", "2g", 0, 0, 0.2044], ["Al", "2g", 0, 0, 0.4019]], "relaxed_in": "r²SCAN", "starting_structure": "a calculated one from the Alexandria database"}, "ground_state": {"method": "r²SCAN", "program": "our DFT code", "energy_above_hull_meV_per_atom": 22, "magnetic_order": "antiferromagnetic", "kind_of_order_is_decided_in_this_method": false}, "notes_on_the_results": {"notes": ["The remaining notes are on the crystal's structure and ground state.", "The magnetic order is undecided, since the lowest states are too close to rank with confidence."]}, "run_times": {"this_property": ["Our DFT code, r²SCAN single point with Bader charges (20 atoms, 392 k-points, spin-polarised): 67 s on 16 vCPUs (AMD EPYC)."]}}